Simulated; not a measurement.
{"formula": "La6O5N", "space_group": "C2/m", "property": "electric field gradients and quadrupole couplings", "method": {"name": "r²SCAN", "program": "dft", "known_error": "In our tests on 74 crystals, 83 quadrupole couplings of various elements lay typically 10% from the measured ones, and within 25% four times in five, though small ones can be far off."}, "notes": ["The gradients are for atoms at rest. Vzz is the tensor's principal value of largest size. A coupling is the size of eQVzz/h, for the isotope's tabulated quadrupole moment Q (Stone, IAEA, INDC(NDS)-0833, 2021). A site's number counts its element's sites in the structure's order."], "caution": "Some of these results are doubtful; see the notes after them.", "values": {"sites": {"La1": {"Vzz_1e21_V_per_m2": -5.51, "asymmetry": 0.13, "isotope": "139La", "quadrupole_coupling_size_MHz": 27.4, "highest_NQR_line_MHz": 5.87}, "La2": {"Vzz_1e21_V_per_m2": -5.06, "asymmetry": 0.12, "isotope": "139La", "quadrupole_coupling_size_MHz": 25.2, "highest_NQR_line_MHz": 5.4}, "O1": {"Vzz_1e21_V_per_m2": 0.15, "asymmetry": 0.74, "isotope": "17O", "quadrupole_coupling_size_MHz": 0.09, "highest_NQR_line_MHz": 0.025}, "O2": {"Vzz_1e21_V_per_m2": 0.09, "asymmetry": 0.75, "isotope": "17O", "quadrupole_coupling_size_MHz": 0.058, "highest_NQR_line_MHz": 0.016}, "O3": {"Vzz_1e21_V_per_m2": 0.13, "asymmetry": 0.6, "isotope": "17O", "quadrupole_coupling_size_MHz": 0.08, "highest_NQR_line_MHz": 0.023}, "N": {"Vzz_1e21_V_per_m2": -0.08, "asymmetry": 0.38, "Vzz_axis": "towards a neighbouring La", "isotope": "14N", "quadrupole_coupling_size_MHz": 0.038, "highest_NQR_line_MHz": 0.032}}}, "structure": {"cell": {"a": 6.332, "b": 10.962, "c": 6.339, "beta": 109.45}, "sites": [["La", "4i", 0.2515, 0, 0.7467], ["La", "8j", 0.248, 0.3349, 0.7483], ["O", "2a", 0, 0, 0], ["O", "4g", 0, 0.3366, 0], ["O", "4h", 0, 0.1673, 0.5], ["N", "2d", 0, 0.5, 0.5]], "relaxed_in": "r²SCAN", "starting_structure": "a guess, made by putting other elements into another crystal's structure, and relaxing or resizing it with learned potentials"}, "ground_state": {"method": "r²SCAN", "program": "dft", "energy_above_hull_meV_per_atom": 1, "magnetic_order": "none"}, "notes_on_the_results": {"notes": ["At N, a coarser mesh of k-points changes the gradient by 28%.", "By Löwdin's projections, N's p orbital along the axis of Vzz holds 1.36 electrons, and the two across it 1.36 each on average. These counts move charge from anions to cations, so they compare only between sites with like neighbours, and to about 0.03 electron. In our tests an imbalance of under 0.2 electron followed the gradient poorly.", "At La1, La2, O1, O2 and O3, a coarser mesh of k-points may change the gradient by up to a quarter, or by 0.04 × 10²¹ V/m² where it is small."]}, "run_times": {"this_property": ["r²SCAN single point with electric field gradients, 2 runs (12 atoms): 13 s (8×8×8 k-mesh) and 18 s (864 k-points) on 16 vCPUs (AMD EPYC).", "r²SCAN single point (12 atoms, 8×8×8 k-mesh): 19 s on 16 vCPUs (AMD EPYC).", "Together these used 13 vCPU-minutes."]}}